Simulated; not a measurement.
{"formula": "La2Sc4Sn3O2", "space_group": "I4/mmm", "property": "electric field gradients and quadrupole couplings", "method": {"name": "r²SCAN", "program": "dft", "known_error": "In our tests on 74 crystals, none a known magnet or with a U, 83 quadrupole couplings lay typically 10% from the measured ones, but small ones can be far off, and in four salts with nearly degenerate d orbitals Fe's Mössbauer splittings were mostly 1.6 to 3 times too large."}, "notes": ["The gradients are for atoms at rest. Vzz is the tensor's principal value of largest size. A coupling is the size of eQVzz/h, for the isotope's tabulated quadrupole moment Q (Stone, IAEA, INDC(NDS)-0833, 2021). A site's number counts its element's sites in the structure's order.", "Spin–orbit coupling is left out, which can move the gradients at and beside Sn. In our tests it moved some heavy elements' by next to nothing, and Bi's in Bi₂Se₃ by over half.", "The gradients are those of the magnetic state, whose order, uneven filling of the orbitals or slight distortion can give a site a gradient or an asymmetry that the structure's symmetry forbids. Where it makes a site's atoms differ, the largest is given. An NQR line leaves out the hyperfine field of that order, which would split it.", "The remaining notes are on the crystal's structure and ground state.", "r²SCAN can give a metal moments that are too large, or that the real one lacks, and can choose the wrong order."], "caution": "Some of these results are doubtful; see the notes after them.", "values": {"sites": {"La": {"Vzz_1e21_V_per_m2": 1.51, "asymmetry": 0.0, "isotope": "139La", "quadrupole_coupling_size_MHz": 7.5, "highest_NQR_line_MHz": 1.61}, "Sc": {"Vzz_1e21_V_per_m2": -2.06, "asymmetry": 0.35, "Vzz_axis": "at right angles to c (towards a neighbouring O)", "isotope": "45Sc", "quadrupole_coupling_size_MHz": 10.9, "highest_NQR_line_MHz": 2.31}, "Sn1": {"Vzz_1e21_V_per_m2": 2.48, "asymmetry": 0.0}, "Sn2": {"Vzz_1e21_V_per_m2": 1.91, "asymmetry": 0.0}, "O": {"Vzz_1e21_V_per_m2": -1.21, "asymmetry": 0.0, "isotope": "17O", "quadrupole_coupling_size_MHz": 0.749, "highest_NQR_line_MHz": 0.225}}}, "structure": {"cell": {"a": 4.447, "c": 25.079}, "sites": [["La", "4e", 0, 0, 0.3051], ["Sc", "8g", 0, 0.5, 0.0791], ["Sn", "2a", 0, 0, 0], ["Sn", "4e", 0, 0, 0.1646], ["O", "4e", 0, 0, 0.4134]], "relaxed_in": "r²SCAN", "starting_structure": "a calculated one from the Alexandria database"}, "ground_state": {"method": "r²SCAN", "program": "dft", "energy_above_hull_meV_per_atom": 56, "magnetic_order": "ferromagnetic", "kind_of_order_is_decided_in_this_method": false}, "notes_on_the_results": {"notes": ["At La, Sn1, Sn2 and O, a coarser mesh of k-points may change the gradient by up to a quarter, or by 0.04 × 10²¹ V/m² where it is small."]}, "run_times": {"this_property": ["r²SCAN single point with electric field gradients, 2 runs (11 atoms, spin-polarised): 13 s (400 k-points) and 35 s (800 k-points) on 16 vCPUs (AMD EPYC)."]}}